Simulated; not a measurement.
{"formula": "TlZnInSe3", "space_group": "P2_1/m", "property": "orbital make-up of the electronic states", "method": {"name": "r²SCAN+rVV10, with Löwdin's projections of the states", "program": "our DFT code", "known_error": "In our tests on 61 crystals, our DFT code and VASP agreed within 0.05 eV on a centre and 1 point on a share nine times in ten, but another choice of orbitals often changes a share by 10 to 60% of itself, and typically moves a centre by 0.1 eV, or by 0.3 for an early metal's d and 0.7 for a metal's p."}, "notes": ["Our DFT code projects the states on free atoms' orbitals, made orthogonal by Löwdin's method, and our own script averages over energy, so counts and shares are approximate.", "A shell's centre is the mean energy of the middle 80% of its filled states, over all its element's atoms, and its marks are the means around their 10% and 90% points. Its count includes its share of the bonds, so a formally empty shell has one too.", "In our tests against measurement (in arXiv:1505.05245 and arXiv:2007.11150), r²SCAN put the d states of Zn and Cd 1.6 to 3.2 eV too high.", "Energies are from the valence-band top, and states are counted down to −17 eV. A shell may have gaps between its marks, so its centre is a mean and needn't be a level. Weight in a distant band can pull a mark far out, and the centre too.", "The shares of the highest filled and the lowest empty state are means over any states that are degenerate with them. Those within 0.3 eV can differ, since a flatter band nearby can outweigh that state.", "The rest of the states lies in shells that aren't named, such as most elements' outer s, or in no orbital, as between the atoms. Most metals' empty p shells aren't projected on, so their neighbours' counts and shares take in part of that weight.", "These states are calculated without spin–orbit coupling, which would split In 5p, Se 4p and Tl 6p.", "The remaining notes are on the crystal's structure and ground state.", "Without spin–orbit coupling, a narrow gap in r²SCAN+rVV10 of a compound of Sb, Te, Hg or Tl can be too wide as well as too narrow."], "values": {"filled_shells": {"Tl 6s": {"electrons_per_atom": 1.9, "centre_eV": -4.47, "lower_mark_eV": -6.1, "upper_mark_eV": -1.0}, "Tl 6p": {"electrons_per_atom": 0.9, "centre_eV": null, "lower_mark_eV": null, "upper_mark_eV": -1.1}, "Zn 3d": {"electrons_per_atom": 10.0, "centre_eV": -6.68, "lower_mark_eV": -6.9, "upper_mark_eV": -6.2}, "In 5s": {"electrons_per_atom": 1.0, "centre_eV": -5.71, "lower_mark_eV": -11.5, "upper_mark_eV": -3.8}, "In 5p": {"electrons_per_atom": 1.6, "centre_eV": null, "lower_mark_eV": null, "upper_mark_eV": -1.6}, "Se 4p": {"electrons_per_atom": 4.7, "centre_eV": -2.27, "lower_mark_eV": -5.3, "upper_mark_eV": -0.7}}, "shares_within_0.3_eV_of_the_valence_band_top_percent": {"Se 4p": 77, "Tl 6s": 16, "In 5p": 1, "Tl 6p": 1, "Zn 3d": 1, "the rest": 3}, "shares_within_0.3_eV_of_the_conduction_band_bottom_percent": {"In 5s": 36, "Tl 6p": 28, "Se 4p": 27, "In 5p": 3, "the rest": 5}, "shares_of_the_highest_filled_state_percent": {"Se 4p": 80, "Tl 6s": 16, "Zn 3d": 1, "In 5p": 1, "the rest": 2}, "shares_of_the_lowest_empty_state_percent": {"In 5s": 38, "Tl 6p": 28, "Se 4p": 24, "In 5p": 4, "the rest": 6}}, "structure": {"cell": {"a": 8.779, "b": 3.96, "c": 9.494, "beta": 105.71}, "sites": [["Tl", "2e", 0.2056, 0.25, 0.2392], ["Zn", "2e", 0.0812, 0.25, 0.6045], ["In", "2e", 0.6653, 0.25, 0.122], ["Se", "2e", 0.1174, 0.25, 0.8691], ["Se", "2e", 0.5318, 0.25, 0.8297], ["Se", "2e", 0.7902, 0.25, 0.4684]], "relaxed_in": "r²SCAN+rVV10", "starting_structure": "a calculated one from the Alexandria database"}, "ground_state": {"method": "r²SCAN+rVV10", "program": "our DFT code", "energy_above_hull_meV_per_atom": 62, "magnetic_order": "none"}, "notes_on_the_results": {"notes": ["Part of Tl 6p lies far down, among the s bands, which pull its lower mark down to −12.8 eV, and can pull its centre too, which comes out at −4.38 eV, so neither is given as a value.", "Part of In 5p lies far down, among the s bands, which pull its lower mark down to −12.9 eV, and can pull its centre too, which comes out at −5.65 eV, so neither is given as a value."]}, "run_times": {"this_property": ["Our DFT code, r²SCAN+rVV10 single point with density of states (12 atoms, 63 k-points, 588-point k-mesh for the density of states): 53 s on 16 vCPUs (Intel Xeon)."]}}